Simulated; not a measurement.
{"formula": "Ti2VO4", "space_group": "Fdd2", "property": "lattice thermal conductivity", "of": {"temperature_K": 300}, "method": {"name": "the phonons' Boltzmann equation with three-phonon, four-phonon and isotope scattering but none by spins, and wave-like tunnelling between branches, on forces from r²SCAN+U", "program": "The DFT code, phono3py 4.13 and FourPhonon 1.3, with our own scripts for the force constants", "known_error": "In our test of r²SCAN near 300 K on 44 crystals that are bonded in three dimensions, it lay typically 13% above single crystals' measured values and 50% above polycrystals', and one in ten was off by a factor of 2. None of those was a metal or a magnet, or held hydrogen."}, "notes": ["The crystal is taken as perfectly ordered, and any mixing of its elements on one kind of site, as in a solid solution, would usually lower the conductivity, and greatly if their masses differ widely.", "The conductivity is a mean over directions, for the perfect lattice as it is at 0 K, whether or not that survives to this temperature.", "The force constants were fitted to the forces in 100 randomly displaced supercells, with Born charges found by perturbation theory with PBEsol+U, on the crystal as relaxed in that, with a U of 4 eV on Ti and 2.4 eV on V.", "The forces are those of the ferrimagnetic state that was calculated, at 0 K. Heat that the spins carry is left out, and so is their scattering of phonons. That scattering would lower the lattice's part, above all where the spins are disordered. In our test at 300 K, MnF₂, MnO and MnTe, and NiO and Fe₂O₃ with a U, came out at 0.7 to 1.4 times their measured conductivities, but Cr₂O₃ at 3.4 times.", "The strongest bonds set the cubic forces' share, which says little of a loosely held atom.", "The carriers' medians are weighted by the heat that each mode carries, and that of the free path needn't be the product of the other two. These medians follow whichever modes still carry the heat, so more scattering can raise them.", "Branches are counted from the lowest at each wavevector.", "The phonons' mesh has 700 wavevectors, and a listed mode's share of the heat is that of all its equivalent wavevectors together. The modes nearest Γ also stand for the longer waves that the mesh misses, so their shares, and those of the lowest frequencies, depend on the mesh.", "Tunnelling between branches is in the conductivity, and is left out of the shares of the heat and of the medians.", "The grains' walls are taken to scatter every phonon. The values by axis within one grain have the bulk crystal's tunnelling.", "An element's sites are numbered in the order in which the structure lists them.", "The heat capacity and the diffusivity too are the vibrations' alone.", "Wavevectors q are in the reciprocal axes of the conventional cell.", "The remaining notes are on the crystal's structure and ground state.", "In our tests on oxides, the gap in r²SCAN with a U missed measured ones by 0.5 eV on average, and was about as often too wide as too narrow.", "r²SCAN+U can choose the wrong magnetic order, or give one to a crystal that really has none."], "caution": "The crystal's structure or ground state is in some doubt; see the notes after the results.", "values": {"conductivity_W_per_m_K": 10, "conductivity_by_axis_W_per_m_K": {"a": 9.7, "b": 8.4, "c": 13}, "isotopically_pure_conductivity_W_per_m_K": 10, "conductivity_in_100_nm_grains_W_per_m_K": 6.6, "conductivity_by_axis_within_one_100_nm_grain_W_per_m_K": {"a": 6.4, "b": 5.3, "c": 8.2}, "frequency_below_which_heat_is_carried_in_100_nm_grains_cm-1": {"50%": 113, "90%": 268}, "percent_of_heat_by_the_lowest_three_branches_in_100_nm_grains": 72, "lattice_thermal_diffusivity_mm2_per_s": 3.4, "isochoric_heat_capacity_MJ_per_m3_K": 3.0, "heat_carriers": {"median_free_path_nm": 40, "median_speed_km_per_s": 4.0, "median_lifetime_ps": 8.8, "percent_of_heat_capacity_that_carries_half_the_heat": 0.86}, "frequency_below_which_heat_is_carried_cm-1": {"50%": 88, "90%": 236}, "percent_of_heat_by_frequency_cm-1": {"0 to 50": 20, "50 to 100": 38, "100 to 150": 22, "150 to 200": 6, "200 to 250": 6, "250 to 300": 4, "over 300": 4}, "percent_of_heat_by_branch": {"1": 32, "2": 22, "3": 27, "4": 1, "5": 1, "6": 1, "7 to 42": 15}, "modes_that_carry_the_most_heat": [{"branch": 3, "at": "q = (0, 0, 1/7)", "equivalent_wavevectors": 2, "frequency_cm-1": 70, "speed_km_per_s": 8.7, "lifetime_ps": 29, "percent_of_heat": 3.6}, {"branch": 3, "at": "q = (0, 1/5, 1/7)", "equivalent_wavevectors": 4, "frequency_cm-1": 82, "speed_km_per_s": 8.1, "lifetime_ps": 20, "percent_of_heat": 3.2}, {"branch": 3, "at": "q = (1/5, 0, 0)", "equivalent_wavevectors": 2, "frequency_cm-1": 52, "speed_km_per_s": 7.6, "lifetime_ps": 34, "percent_of_heat": 2.6}, {"branch": 3, "at": "q = (1/5, 1/5, 1/7)", "equivalent_wavevectors": 8, "frequency_cm-1": 98, "speed_km_per_s": 7.7, "lifetime_ps": 8.8, "percent_of_heat": 2.3}, {"branch": 3, "at": "q = (1/5, 0, 1/7)", "equivalent_wavevectors": 4, "frequency_cm-1": 87, "speed_km_per_s": 8.2, "lifetime_ps": 14, "percent_of_heat": 2.3}, {"branch": 1, "at": "q = (0, 1/5, 0)", "equivalent_wavevectors": 2, "frequency_cm-1": 29, "speed_km_per_s": 4.4, "lifetime_ps": 90, "percent_of_heat": 2.3}, {"branch": 1, "at": "q = (1/5, 1/5, 1/7)", "equivalent_wavevectors": 8, "frequency_cm-1": 46, "speed_km_per_s": 3.7, "lifetime_ps": 34, "percent_of_heat": 2.2}, {"branch": 1, "at": "q = (1/5, 1/5, 0)", "equivalent_wavevectors": 4, "frequency_cm-1": 32, "speed_km_per_s": 3.4, "lifetime_ps": 74, "percent_of_heat": 2.1}], "heat_capacity_weighted_anharmonic_linewidth_percent_of_frequency": 1.3, "cubic_forces_at_classical_thermal_displacements_percent_of_harmonic": 17, "four_phonon_percent_of_heat_carrying_phonons_scattering": 3, "tunnelling_percent_of_conductivity": 4}, "structure": {"cell": {"a": 9.823, "b": 9.999, "c": 6.056}, "sites": [["Ti", "16b", 0.027, 0.2547, 0], ["V", "8a", 0, 0, 0.2346], ["O", "16b", 0.1025, 0.3315, 0.2665], ["O", "16b", 0.1226, 0.3312, 0.7272]], "relaxed_in": "r²SCAN+U (U = 1.4 eV on Ti and 1 eV on V)", "starting_structure": "a calculated one from the Alexandria database"}, "ground_state": {"method": "r²SCAN+U", "program": "dft", "energy_above_hull_meV_per_atom": 49, "magnetic_order": "ferrimagnetic"}, "notes_on_the_results": {"notes": ["The conductivity would be 3% higher without four-phonon scattering, and 2% higher in the relaxation-time approximation.", "Our own correction for the longest sound waves, which phono3py's mesh samples poorly, gives 13% of the conductivity.", "Tunnelling isn't calculated again for the mean values without four-phonon scattering, with one isotope of each element and in grains, but is held at 0.46 W/(m K).", "By the fitted force constants, the lowest optical mode at Γ is 154 cm⁻¹, with 65% of its kinetic energy on Ti, 21% on O (18% on O1) and 13% on V; and the lowest mode of the waves that double the cell, at q = (1/2, 1/2, 1/2), is 114 cm⁻¹, with 44% of its kinetic energy on Ti, 32% on V and 24% on O (14% on O2).", "A separate calculation of its harmonic spectrum, by frozen waves, found no imaginary mode at its own wavevectors.", "The remaining notes are on the crystal's structure and ground state.", "The lowest calculated mixture of competing phases rests on the fitted energy of V, with which that metal's compounds are usually off by 0.1 eV for each of its atoms, and seldom by over 0.3. Alloys and other metal-rich compounds of V are left out in r²SCAN+U, and one of them might lower the mixture."]}, "run_times": {"this_property": ["Drawing of randomly displaced supercells: 2 s on 4 vCPUs (AMD EPYC).", "r²SCAN+U single point, 13 runs (70 atoms, spin-polarised): from 5 s (9 k-points) to 9 s (12 k-points) on one H100 GPU, summing to 73 s.", "r²SCAN+U single point, 38 runs (spin-polarised): from 49 s (42 atoms, 12 k-points) to 12 min (42 atoms, 36 k-points) on 4 vCPUs, summing to 2.0 h.", "r²SCAN+U single point, 53 runs (spin-polarised): from 18 s (42 atoms, 12 k-points) to 4.2 min (42 atoms, 18 k-points) on 16 vCPUs, summing to 61 min.", "PBEsol+U single point, 4 runs (14 atoms, spin-polarised): from 7 s (4×4×4 k-mesh) to 12 s (32 k-points, light settings) on 4 vCPUs, summing to 38 s.", "PBEsol+U single point (14 atoms, 256 k-points, spin-polarised): 10 s on 16 vCPUs (AMD EPYC).", "PBEsol+U search for the lowest filling of the orbitals, 2 runs (14 atoms, 3×3×3 k-mesh, spin-polarised, light settings): 8 to 28 s each on 4 vCPUs.", "PBEsol+U relaxation (14 atoms, 5×5×5 k-mesh, spin-polarised, 6 steps): 44 s on 4 vCPUs (Intel Xeon).", "PBEsol+U single point with band energies, 2 runs (14 atoms, 256 k-points, spin-polarised): 45 s (bands at 22 k-points) and 58 s (bands at 136 k-points) on 4 vCPUs (Intel Xeon).", "PBEsol+U single point with band energies (14 atoms, 256 k-points, bands at 15 k-points, spin-polarised): 27 s on 16 vCPUs (Intel Xeon).", "PBEsol+U DFPT permittivity and Born charges with their ground state (14 atoms, 96 k-points, 384-point k-mesh for the field's response in a reduced basis, spin-polarised): 88 s on 16 vCPUs (AMD EPYC).", "phono3py and FourPhonon, phonon Boltzmann transport with three-phonon scattering and randomly sampled four-phonon processes, after a fit of force constants to given forces (14 atoms, 700 three-phonon q-points): 5.1 min on 16 vCPUs (Intel Xeon).", "Together these used 26 vCPU-hours and 73 s of an H100."]}}